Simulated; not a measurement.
{"formula": "Te4O9", "space_group": "R-3", "property": "vacancy", "of": {"defect": "Te vacancy", "site": ["Te", "18f", 0.0214, 0.2847, 0.5808], "charge": 0}, "method": {"name": "r²SCAN+rVV10 supercell, relaxed in a fixed cell", "program": "dft", "known_error": "In 25 pure metals the vacancy's energy was 0.3 eV from the measured one on average and up to 1.1 eV off, and five vacancies other than O's in compounds with a gap were 0.2 to 1.1 eV too low; no alloy or metallic compound was checked, and of magnetic compounds only two oxides, whose O vacancies were 0.3 and 0.9 eV too high."}, "notes": ["It is in a supercell of 104 atoms that repeats every 11.8 Å.", "In the compound the chemical potential of Te is at most its element's, and wherever it is lower, the vacancy costs less by as much.", "Only the neutral defect was calculated, though in a crystal with a gap a charged one may cost less.", "An element's sites are numbered in the order in which the structure lists them.", "The values leave out spin–orbit coupling.", "The remaining notes are on the crystal's structure and ground state.", "The gap in r²SCAN+rVV10 is typically 20 to 30% too narrow, by our tests."], "structure": {"cell": {"a": 9.327, "c": 14.464}, "sites": [["Te", "6c", 0, 0, 0.1817], ["Te", "18f", 0.0214, 0.2847, 0.5808], ["O", "18f", 0.0187, 0.1735, 0.2593], ["O", "18f", 0.0303, 0.7713, 0.5461], ["O", "18f", 0.0328, 0.1795, 0.9004]], "relaxed_in": "r²SCAN+rVV10", "starting_structure": "a measured one from the Crystallography Open Database"}, "values": {"formation_energy_with_its_atom_put_in_its_element_eV": 6.27, "element_as": "trigonal Te (space group P3_121)", "change_of_net_moment_muB": 0.0}, "ground_state": {"method": "r²SCAN+rVV10", "program": "dft", "energy_above_hull_meV_per_atom": 0, "magnetic_order": "none"}, "notes_on_the_results": {"notes": ["Of the sites that DFT relaxed, the cheapest is Te2. With no atom moved, it would take 11.46 eV in a run without spin, and perhaps far less with spin.", "Relaxing moves the nearest atoms: 4 O by between 0.95 Å inwards and 0.24 Å outwards. That counts only the distance from the site, and the whole move is up to 1.69 Å. The distances that shorten by 0.4 Å or more, to under 3.6 Å, are 1 O–O from 2.77 to 1.38 Å, 1 O–Te from 2.84 to 2.25 Å, 1 O–O from 2.89 to 1.48 Å, 1 O–Te from 3.81 to 2.98 Å, 1 O–Te from 3.53 to 3.00 Å, 1 O–O from 2.73 to 2.29 Å and 2 more, which may include new bonds.", "The crystal's gap in r²SCAN+rVV10 is 2.81 eV, and the vacancy leaves 2.0 electrons in it, about 0.7 eV above the valence band. Further filled levels lie up to about 0.2 eV above the valence band.", "A learned potential (PET-OMat) gave DFT its first guess. It also pushed the atoms around this vacancy to look for other minima, and the lowest that it reached in that way led DFT to the form that counts. Such a search can miss a still lower one. Six further starting structures for DFT, on one of the sites, had a new bond or two between the vacancy's anions. Those gave no clearly lower form. Also relaxed: Te2 from a starting structure with bonded anions, 0.03 eV higher (its largest move is O's 1.15 Å and its shortest new contact is O–O at 1.43 Å); Te2 from a starting structure with bonded anions, 0.42 eV higher (its largest move is O's 0.81 Å, its shortest new contact is O–O at 1.43 Å and its highest filled level lies about 0.6 eV above the valence band); Te2 from a starting structure with bonded anions, 0.46 eV higher (its largest move is O's 1.96 Å, its shortest new contact is O–O at 1.39 Å and its highest filled level lies about 0.6 eV above the valence band); Te2 from its first guess, 1.36 eV higher; Te2 from a starting structure with bonded anions, 1.62 eV higher. A further site was relaxed only with that potential, which puts Te1 higher, though it can misrank them."]}, "run_times": {"this_property": ["The learned potential PET-OMat, relaxations of a supercell with a vacancy (103 atoms, 2 defect positions): 2.0 min on 16 vCPUs (Intel Xeon).", "r²SCAN+rVV10 relaxation in a fixed cell, 10 runs (4 k-points): from 51 s (103 atoms, 8 steps) to 2.4 min (103 atoms, 21 steps) on 16 vCPUs (AMD EPYC), summing to 15 min.", "r²SCAN+rVV10 single point, 22 runs: from 10 s (26 atoms, 108 k-points) to 2.5 min (103 atoms, 3×3×3 k-mesh) on 16 vCPUs (AMD EPYC), summing to 20 min.", "r²SCAN+rVV10 single point (26 atoms, 16 k-points): 11 s on 4 vCPUs (AMD EPYC).", "Together these used 9.9 vCPU-hours.", "Its runs, timed or not, include those on the perfect crystal, but not any shared ones behind its element's energy."]}}